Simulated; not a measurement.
{"formula": "Cs4Ti3S14", "space_group": "C2/c", "property": "relaxed structure and formation energy", "method": {"name": "r²SCAN+rVV10", "program": "dft"}, "notes": ["A learned potential took the relaxation's first steps, and DFT finished it. No distortion of lower symmetry was looked for, except any that an order of spins or orbitals brings, so the crystal may be unstable against one.", "The hull is built from a list of measured and predicted phases of these elements, in the same method. Most of those were relaxed by a learned potential and then loosely by DFT, which in a few left the potential's cell as it was.", "In our tests the cohesive energies of 22 transition metals missed by 0.4 eV per atom on average, and a compound carries its elements' errors in proportion.", "A label such as Cs1 counts that element's sites, in the structure's order.", "The formation energy is relative to bcc Cs, ω-Ti (lower in r²SCAN+rVV10 than its usual form) and orthorhombic S₈.", "Our list of phases has no other structure of this formula, so none was compared.", "The gap in r²SCAN+rVV10 is typically 20 to 30% too narrow, by our tests."], "values": {"formation_energy_eV_per_atom": -1.218, "energy_above_hull_meV_per_atom": 0, "cohesive_energy_eV_per_atom": 4.12, "band_gap_eV": 1.48, "gap_is_direct": true, "least_direct_gap_eV": 1.48, "density_g_per_cm3": 3.32, "volume_Å3_per_atom": 26.78, "magnetic_order": "none", "dimensions_of_bonding": 3, "is_polar": false, "nearest_neighbours_Å": {"S–S": 2.07, "Ti–S": 2.28, "Cs–S": 3.38}, "neighbours": {"Cs1": "10 S at 3.49 to 3.84 Å [3 more S at 4.51 to 4.54 Å]", "Cs2": "10 S at 3.38 to 3.82 Å", "Ti1": "8 S at 2.43 to 2.61 Å", "Ti2": "7 S at 2.28 to 2.66 Å", "S1 and S5": "1 S at 2.07 Å, 1 Ti at 2.45 to 2.48 Å (S–S–Ti 64 to 66°) and 3 Cs at 3.44 to 3.62 Å", "S2 and S4": "1 S at 2.07 Å, 2 Ti at 2.43 to 2.66 Å and 2 Cs at 3.41 to 3.76 Å", "S3": "1 S at 2.07 Å, 2 Ti at 2.46 and 2.61 Å and 3 Cs (2 at 3.74 and 1 at 3.84 Å)", "S6": "1 S at 2.07 Å, 1 Ti at 2.39 Å (S–S–Ti 67°) and 4 Cs at 3.50 to 3.82 Å", "S7": "2 Ti at 2.28 and 2.49 Å (89° apart) and 3 Cs (1 at 3.38, 1 at 3.71 and 1 at 3.77 Å)"}, "shortest_distances_of_other_pairs_Å": {"Ti–Ti": 3.35}, "lowest_mixture_of_other_formulas": [{"formula": "Cs2Ti2S9", "space_group": "R3", "share_of_atoms": 0.774, "formation_energy_eV_per_atom": -1.157, "structure_is_from": "the Materials Project"}, {"formula": "Cs2TiS3", "space_group": "Cmcm", "share_of_atoms": 0.143, "formation_energy_eV_per_atom": -1.66, "structure_is_from": "the Materials Project"}, {"formula": "Cs2S5", "space_group": "P2_12_12_1", "share_of_atoms": 0.083, "formation_energy_eV_per_atom": -0.779, "structure_is_from": "the Materials Project"}], "energy_above_that_mixture_meV_per_atom": -20}, "measured": ["Measured at 153 K: a = 21.329 Å, b = 8.415 Å, c = 13.678 Å and β = 113.80° (Huang and Ibers, Inorganic Chemistry, 2001; COD 4319607). The relaxed volume is 0.2% larger. In the measured cell, the relaxed fractional coordinates put every atom within 0.05 Å of its measured place.", "Measured: volume 26.74 Å³/atom (153 K, diffraction)."], "structure": {"cell": {"a": 21.277, "b": 8.418, "c": 13.683, "beta": 113.37}, "sites": [["Cs", "8f", 0.0605, 0.2388, 0.1499], ["Cs", "8f", 0.2064, 0.3208, 0.6148], ["Ti", "4e", 0, 0.738, 0.25], ["Ti", "8f", 0.1672, 0.2537, 0.9175], ["S", "8f", 0.0416, 0.3425, 0.614], ["S", "8f", 0.0682, 0.0929, 0.916], ["S", "8f", 0.0844, 0.4745, 0.8702], ["S", "8f", 0.0971, 0.1656, 0.7165], ["S", "8f", 0.1466, 0.0365, 0.4011], ["S", "8f", 0.1725, 0.4917, 0.3435], ["S", "8f", 0.2207, 0.2818, 0.0976]], "relaxed_in": "r²SCAN+rVV10", "before_relaxation": {"source": "a measured one from the Crystallography Open Database", "space_group": "C2/c", "cell": {"a": 21.329, "b": 8.415, "c": 13.678, "beta": 113.8}, "sites": [["Cs", "8f", 0.0608, 0.2359, 0.1494], ["Cs", "8f", 0.2059, 0.3202, 0.6147], ["Ti", "4e", 0, 0.7356, 0.25], ["Ti", "8f", 0.1672, 0.2542, 0.9177], ["S", "8f", 0.0411, 0.3473, 0.6141], ["S", "8f", 0.0685, 0.0931, 0.9157], ["S", "8f", 0.0849, 0.4759, 0.8707], ["S", "8f", 0.0966, 0.1691, 0.7156], ["S", "8f", 0.1471, 0.0358, 0.4016], ["S", "8f", 0.1726, 0.4907, 0.3434], ["S", "8f", 0.221, 0.2826, 0.098]]}}, "notes_on_the_results": {"notes": ["Through its 8 S, Ti1 shares faces with 2 Ti. Through its 7 S, Ti2 shares a face with 1 Ti, and an edge with 1 Ti. That count leaves out Cs.", "The relaxed crystal is itself among the listed phases, one from the Materials Project, and the Materials Project or the COD lists a sample in its space group.", "No moments survive from a start with parallel spins.", "The band gap is direct, at Γ."], "on_the_method": {"known_error": "On compounds with a large volume per atom in our tests, it missed measured formation enthalpies by 0.06 eV per atom and volumes by 1.7% on average. Its competing phases and elements may have used any of our builds. Put on one zero, their energies agreed within 0.13 meV per atom in nine of ten, but about one magnetic run in fifty ended in another state."}}, "run_times": {"relaxation_and_ground_state": ["The learned potential PET-MAD, first guess at the structure, which DFT may not use (42 atoms): 12 s on 4 vCPUs (AMD EPYC).", "r²SCAN+rVV10 single point, 2 runs (42 atoms): 18 s (36 k-points) and 24 s (12 k-points, spin-polarised) on 16 vCPUs (AMD EPYC).", "r²SCAN+rVV10 relaxation (42 atoms, 12 k-points, 7 steps): 27 s on 16 vCPUs (AMD EPYC).", "r²SCAN+rVV10 single point with band energies, 2 runs (42 atoms, 12 k-points): 15 s (bands at 5 k-points) and 29 s (bands at 42 k-points) on 16 vCPUs (AMD EPYC).", "Together these used 31 vCPU-minutes."]}}